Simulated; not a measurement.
{"material": "amorphous In₆₈Sn₂₆W₆ oxide", "nominal_atomic_percent": {"In": 25.0, "O": 63.24, "Sn": 9.56, "W": 2.21}, "how_its_cells_were_made": "The learned potential PET-MAD-S 1.6 cooled 6 melts of about 102 atoms (starting temperature 3200 to 3800 K) at 73 to 230 K/ps, with its pressure corrected to DFT's, to 45% of their starting temperature, and then to 300 K in a few ps. VASP, in r²SCAN+rVV10 without spin, then relaxed each glass's atoms and volume at 0 K. Springs kept the hot anions from pairing. So fast a quench leaves more disorder than a real glass has, and the composition may really crystallise or unmix.", "cell": "Number 6 of 6. One cell's values scatter about the glass's.", "atoms_in_the_cell": {"In": 26, "O": 65, "Sn": 10, "W": 2}, "structure": {"method": "A learned potential's quench, last relaxed in r²SCAN+rVV10 by our DFT code.", "cubic_cell_side_angstrom": 11.103, "positions_angstrom": {"In": [[9.5, 6.62, 1.97], [3.59, 4.33, 0.32], [9.88, 9.61, 6.77], [0.8, 7.48, 10.8], [2.2, 6.06, 8.31], [6.07, 5.68, 2.41], [0.38, 3.95, 6.56], [4.89, 6.14, 5.99], [10.95, 1.11, 1.21], [4.16, 8.0, 0.23], [0.46, 1.31, 4.5], [0.6, 4.14, 1.83], [2.8, 6.41, 2.81], [6.64, 0.21, 8.27], [5.82, 5.26, 9.29], [8.12, 7.23, 5.41], [3.32, 3.65, 4.26], [9.29, 2.7, 9.35], [6.22, 9.76, 5.66], [3.14, 1.13, 6.69], [3.97, 8.92, 8.53], [6.55, 10.5, 0.86], [3.23, 0.28, 0.32], [8.78, 1.49, 6.06], [8.38, 3.74, 1.2], [8.69, 4.3, 4.39]], "O": [[2.05, 8.15, 4.03], [9.8, 5.88, 5.53], [1.91, 2.6, 5.59], [2.18, 7.96, 1.39], [2.73, 10.25, 7.39], [0.53, 8.55, 6.09], [7.82, 9.48, 10.03], [3.7, 5.21, 9.49], [6.16, 7.7, 5.5], [9.36, 7.86, 0.05], [3.44, 7.51, 6.86], [0.17, 5.99, 0.95], [4.71, 10.79, 1.78], [0.18, 6.64, 8.99], [4.28, 9.66, 4.78], [4.3, 6.28, 1.36], [7.71, 5.98, 1.04], [2.88, 1.66, 8.72], [7.94, 10.71, 6.71], [11.07, 1.85, 8.71], [6.18, 8.42, 1.04], [1.33, 5.78, 6.41], [6.43, 5.17, 7.16], [7.04, 3.76, 2.88], [10.53, 0.33, 6.01], [5.69, 4.36, 0.35], [7.92, 6.06, 9.45], [10.21, 2.96, 0.42], [1.64, 3.66, 10.89], [4.29, 4.0, 6.11], [5.56, 7.33, 9.74], [0.75, 2.23, 2.7], [2.78, 4.19, 2.27], [4.55, 1.84, 3.82], [2.19, 10.75, 2.18], [4.06, 9.85, 10.4], [7.84, 2.05, 7.88], [7.17, 2.84, 5.31], [2.23, 0.06, 4.89], [5.24, 1.24, 6.78], [7.8, 6.18, 3.66], [8.8, 9.13, 4.82], [8.48, 9.97, 1.52], [10.76, 10.77, 2.97], [10.31, 9.67, 8.94], [10.66, 7.86, 3.21], [6.86, 1.54, 1.46], [8.7, 1.35, 3.74], [5.65, 9.64, 7.65], [9.74, 4.55, 2.61], [9.52, 0.46, 10.8], [1.35, 1.01, 10.84], [7.73, 3.27, 10.44], [10.14, 3.0, 5.31], [4.03, 2.19, 0.25], [6.22, 0.54, 10.21], [6.67, 10.88, 3.87], [0.11, 9.44, 0.5], [4.47, 5.64, 3.97], [2.57, 7.71, 9.68], [1.49, 3.93, 8.34], [8.9, 7.78, 7.29], [9.78, 4.27, 7.94], [5.51, 3.17, 8.92], [1.18, 5.45, 3.76]], "Sn": [[2.51, 9.14, 5.77], [8.74, 10.47, 3.39], [5.96, 3.15, 6.97], [0.4, 6.86, 4.93], [7.34, 7.52, 10.74], [6.63, 1.83, 3.46], [5.93, 2.41, 10.81], [3.76, 11.07, 3.46], [9.51, 6.18, 8.28], [0.93, 9.18, 2.45]], "W": [[1.49, 2.46, 9.5], [9.59, 9.78, 10.56]]}}, "density": {"method": "The volume that VASP's r²SCAN+rVV10 gave after the learned potential's quench.", "known_error": "It was 4% from the measured density (root mean square) in 45 oxide glasses and dense films.", "g_per_cm3": 6.77}, "thermal_conductivity": {"method": "Calculated by the harmonic theory of Allen and Feldman, in r²SCAN+rVV10 without spin, by our plane-wave PAW DFT code. That relaxed the cell's atoms again at its volume, to 0.003 eV/Å, and found its force constants by perturbation theory, at 500 eV and Γ. They were interpolated to 4×4×4 wavevectors, with the long-ranged forces of the Born charges. A mode's diffusivity sums its couplings to the others by the heat flux, and we gave that sum's delta function a Gaussian's standard deviation of 1 meV, which is four spacings of the lower half of the modes. The modes have Bose–Einstein statistics, and the structure is frozen at every temperature. Anharmonicity, the long free paths of sound waves, any electrons' heat and a film's interfaces are left out.", "known_error": "It usually reads low, and it failed its check on films. For about 55 bulk oxide glasses at room temperature, it gave a median 0.8 of the measured value, and 0.65 to 1.1 for eight in ten. About a quarter of those were measured as diffusivities, which we multiplied by our own heat capacities. For 19 oxide and nitride films the median was 0.8 too, but that range was 0.5 to 1.6, and it predicted the changes between one laboratory's films no better than assuming none. In–Zn and In–Ga–Zn oxides read 0.45 to 0.75, and no oxide of Hf or Zr could be checked. Other temperatures are nearly unchecked, and the cold values can be much lower still, as Si₃N₄'s was at 100 K.", "at_300_k_w_per_m_k": 0.757, "along_x_y_and_z_at_300_k_w_per_m_k": [0.771, 0.746, 0.754], "by_temperature_w_per_m_k": {"100 K": 0.42, "150 K": 0.554, "200 K": 0.648, "250 K": 0.712, "300 K": 0.757, "400 K": 0.811, "500 K": 0.841, "600 K": 0.858}}, "dielectric_response": {"method": "Perturbation theory in r²SCAN+rVV10 by our DFT code, on a shifted 2×2×2 mesh, with the ions' part from the harmonic modes at Γ. One soft mode can dominate that part in a cell.", "known_error": "These weren't themselves checked against measurements. In 356 oxide cells both constants were a median 2% above those of a method in VASP, whose static constant erred by about 25% against measured oxides. That one was 1.6 to 1.8 times too high for five of nine films with much La or Zr, and only 0.4 to 0.6 of the four highest measured constants, those of Nb₂O₅, SrTa₂O₆, LaLuO₃ and a bismuth borate.", "electronic_dielectric_constant": 4.4, "static_dielectric_constant": 15.9, "mean_born_charges_e": {"In": 3.34, "O": -2.13, "Sn": 3.99, "W": 5.8}}, "notes_on_the_results": {"remarks": ["2 of the 6 melts showed Bragg peaks at first, and ended amorphous only when cooled again, faster."]}, "run_times": ["r²SCAN+rVV10 relaxation, perturbation theory with a field and Allen–Feldman sums in our DFT code (103 atoms): 754 s on 16 vCPUs (AMD EPYC)."]}